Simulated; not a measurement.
{"film": "amorphous InGaZnO₄ (cooled at 3 K/ps)", "defect": "one H in an oxygen vacancy", "method": "Plane-wave PAW DFT in VASP 6.6.1, with the potentials In_d, Ga_d_GW, Zn, O and H, at 450 eV, in a periodic amorphous cell of about 72 metal atoms, made self-consistent at the one k-point (¼, ¼, ¼). Each run begins with a rough one in PBEsol, which in a charged cell gives a BRMIX warning, as it starts from neutral atoms. Every run is a single point at a structure that r²SCAN relaxed in our DFT code, in a cell that a learned potential had quenched. A defect's structure is a minimum from a search about one site. It needn't be the lowest there, nor its charge the stable one. The cell has one defect for about 100 O, and a uniform background cancels any charge. Its O are matched to the perfect film's by the least movement, which also names any vacant site, and a distance from the defect is from the nearest of that site and its H. r²SCAN and LAK are meta-GGAs, and HSE06 is a screened hybrid. A quadrupole coupling, as NMR sees it, is C_Q = eQV_zz/h, where V_zz is the largest principal value in size of the electric field gradient at the nucleus, with the atoms at rest and no spin. η is that tensor's asymmetry, from 0 to 1, and near 1 the sign of C_Q means little. Q is 2.85783 for ²H, −25.58 for ¹⁷O, 772 for ¹¹⁵In, 107 for ⁷¹Ga and 122 for ⁶⁷Zn, in mb (Pyykkö, Mol. Phys. 116, 1328, 2018), the last good to 8%. The cores are frozen, so their polarisation is left out. The atoms described are any H, any hydroxyl's O, the nearest metal to any H on metal and, where electrons are trapped, the nearby metal or pair of metals whose spheres gain most s electrons in r²SCAN. Beside an H, those must also match the metals that hold the electrons in our DFT code. If that leaves no O or no metal, the most changed one is added, which is that within 4 Å whose 1s level the defect moves most, up or down. In, Ga and Zn count as bonded to O within 2.65, 2.35 and 2.5 Å, and to H within 2.45, 2.2 and 2.25, and H to O within 1.3.", "film's_making": "The film is modelled by 8 cubic, periodic and stoichiometric cells of 168 atoms, with no surface and no hydrogen of their own. A learned potential cooled each from a melt, at 3 K/ps from 1,900 to 700 K, at no pressure. r²SCAN relaxed the cells to zero pressure, though a cube keeps a shear stress of about 1 GPa, and aged them: it put a vacancy (neutral, and +2) or a proton at each O, or a hydride beside each metal atom, relaxed, undid that and relaxed again, and kept any form that was over 0.04 eV lower with no O–O or metal–metal bond. A wider search can still find lower ones. A sputtered or ALD film isn't made so, and its structure may differ.", "known_errors": "Against PySCF's r²SCAN with all electrons in 11 small molecules, the gradients at In, Ga and Zn were on average 10 to 12% too small with the usual potentials, and 2 to 4% with semicore ones, which free the next s and p shells. With either they were about 4% too small at O, and 3% too large at H. In four cells of amorphous InGaZnO₄, semicore potentials raised In's by 10%, Ga's by 9% and Zn's by 4%. No value here is corrected for that. In five defects' cells with the usual potentials, a cutoff of 600 eV or four k-points moved an element's in r²SCAN by under 1% on average. No larger cell was tried, and no second code has repeated a film.", "lab_check": "Against seven measured couplings of Zn, Ga and O in crystalline oxides and hydroxides, r²SCAN's median miss was 20%, which misses our bar of 15%, LAK's 20% and HSE06's 18%. r²SCAN's were 20 to 26% too small at three Ga, 43% at the one Zn, and up to 17% too large at three O. With semicore potentials, which we tried afterwards, its median miss was 18%. We found none at In or H, or in a film.", "series": "Quadrupole couplings: single H atoms in oxygen vacancies in amorphous InGaZnO₄ (cooled at 3 K/ps)", "cell": {"name": "cell 7, site 105", "atoms_with_no_defect": "In24 Ga24 Zn24 O96", "side_Å": 12.9, "film's_density_g/cm³": 5.88}, "charge": "+1", "hydrogen_is": "H on metal", "metals_about_the_vacant_site_in_the_perfect_film": "In2Ga", "atoms_within_4_Å_of_the_defect_or_described_below,_by_their_numbers_in_this_cell,_xyz_in_Å": "the vacant site: 0.23 -0.08 -0.07; H 167: 0.00 0.00 0.00; Ga 32: -1.44 -0.67 0.26; In 11: 0.65 1.71 0.79; O 73: 1.25 1.34 -1.73; In 9: 2.30 -0.56 -1.23; O 95: 2.57 0.80 0.48; O 129: -1.55 -2.14 -0.79; O 151: -1.76 -0.66 2.03; O 118: -2.79 0.36 -0.54; O 138: -1.26 2.46 1.12; O 133: 1.17 -1.88 -2.32; O 143: 0.87 0.91 2.78; Zn 67: 2.44 -0.27 2.25; Zn 70: -0.74 -1.96 -2.54; O 137: 2.04 -2.08 1.89; O 87: -1.03 0.02 -3.23; Ga 38: 0.04 1.58 -3.06; Ga 40: -2.83 2.09 0.30; Zn 53: -2.85 0.29 -2.57; O 164: 1.40 3.60 0.07; In 7: 2.97 2.49 -1.17; In 20: -0.85 0.21 3.82; O 91: 0.04 -3.90 1.05", "nuclei": [{"nucleus": "²H of atom 167", "is": "an H on metal", "neighbours_(and_how_many_O_each_metal_has)": "Ga at 1.61 Å (3 O), In at 1.99 Å (5 O); nearest O at 2.52 and 2.74 Å", "C_Q_MHz": {"r²SCAN": 0.074, "LAK": 0.077, "HSE06": 0.075}, "η": {"r²SCAN": 0.36, "LAK": 0.36, "HSE06": 0.37}}, {"nucleus": "¹⁷O of atom 73", "is": "the most changed O within 4 Å", "neighbours_(and_how_many_O_each_metal_has)": "Ga at 1.82 Å (4 O), In at 2.14 Å (6 O), In at 2.22 Å (5 O), In at 2.62 Å (5 O)", "from_the_defect_Å": 2.41, "in_the_perfect_film": "Ga at 1.79 Å (4 O), In at 2.08 Å (6 O), In at 2.19 Å (6 O)", "moved_from_there_Å": 0.36, "in_the_perfect_film_in_r²SCAN": {"C_Q_MHz": 4.84, "η": 0.72}, "C_Q_MHz": {"r²SCAN": -2.87, "LAK": -2.61, "HSE06": -3.07}, "η": {"r²SCAN": 1.0, "LAK": 0.99, "HSE06": 0.99}}, {"nucleus": "⁷¹Ga of atom 32", "is": "the nearest metal to an H on metal", "neighbours": "O at 1.80, 1.81 and 1.88 Å; H at 1.61 Å; nearest metal Ga at 3.01 Å", "from_the_defect_Å": 1.61, "in_the_perfect_film": "O at 1.80, 1.82, 1.82 and 1.90 Å; nearest metal Ga at 2.97 Å", "moved_from_there_Å": 0.08, "in_the_perfect_film_in_r²SCAN": {"C_Q_MHz": 18.1, "η": 0.27}, "C_Q_MHz": {"r²SCAN": -16.3, "LAK": -16.4, "HSE06": -17.4}, "η": {"r²SCAN": 0.47, "LAK": 0.46, "HSE06": 0.42}}], "other_atoms_within_4_Å": {"columns": "the atom (and its neighbours), its distance from the defect in Å, C_Q in MHz in the perfect film in r²SCAN, the same here in r²SCAN, LAK and HSE06, and η here in r²SCAN", "rows": ["In 11 (5 O and 1 H, was 5 O) 1.99 150 265 262 280 0.65", "In 9 (5 O, was 6 O) 2.42 269 357 352 376 0.27", "O 95 (In4Zn) 2.56 0.75 -1.03 -1.02 -1.04 0.62", "O 129 (Ga2Zn) 2.76 4.77 5.11 4.71 5.33 0.14", "O 151 (In2Ga) 2.77 4.34 4.33 3.94 4.62 0.76", "O 118 (InGa2Zn) 2.87 -0.82 -0.92 -0.86 -0.92 0.61", "O 138 (InGaZn) 2.99 5.62 5.92 5.52 6.11 0.52", "O 133 (In2Zn) 3.03 5.38 5.83 5.38 6.09 0.65", "O 143 (In2Zn2) 3.05 2.63 2.70 2.48 2.89 0.30", "Zn 67 (4 O) 3.20 23.2 23.0 23.4 23.5 0.62", "Zn 70 (4 O) 3.25 -20.0 -16.4 -16.6 -16.9 0.90", "O 137 (GaZn2) 3.33 3.65 3.65 3.41 3.80 0.07", "O 87 (Ga2Zn2) 3.39 3.31 3.23 3.05 3.34 0.59", "Ga 38 (4 O) 3.43 -16.4 16.7 16.7 17.3 0.91", "Ga 40 (4 O) 3.53 20.3 22.4 22.5 23.3 0.34", "Zn 53 (4 O) 3.85 9.7 -9.7 -9.8 -10.0 0.86", "O 164 (In3Ga) 3.86 -2.72 -2.59 -2.48 -2.66 0.27", "In 7 (6 O) 3.92 -225 -211 -208 -224 0.15", "In 20 (6 O) 3.92 244 230 229 241 0.34", "O 91 (GaZn2) 3.98 5.34 5.24 4.93 5.37 0.52"]}, "run_times": ["r²SCAN ground state, with core levels and field gradients, in VASP, 2 runs (168 atoms): 508 to 1,044 s each on 16 vCPUs (AMD EPYC, Intel Xeon).", "LAK ground state, with core levels and field gradients, in VASP (168 atoms): 821 s on 16 vCPUs (Intel Xeon).", "HSE06 ground state, with core levels and field gradients, in VASP (168 atoms): 3,914 s on 16 vCPUs (AMD EPYC)."]}